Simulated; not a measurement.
{"formula": "K4AcPu3O12", "space_group": "I4/mmm", "property": "band gap", "method": {"name": "HSE06, without phonons or spin–orbit coupling", "program": "dft", "known_error": "We have no test on such magnets, and in our tests on four magnetic dioxides of actinides HSE06 missed the measured gap by 0.3 eV on average."}, "notes": ["Whether the gap is direct is left open, since the calculated cell is nearly 4 copies of a smaller one, whose bands it folds together.", "HSE06 with spin–orbit coupling isn't set up here for magnets.", "Spin–orbit coupling, which is left out, splits a partly filled f shell, and may change this gap markedly.", "The remaining notes are on the crystal's structure and ground state.", "A partly filled 5f shell has several states in r²SCAN, and a calculation can end in one that is up to 0.1 eV per atom above the lowest, with another gap and another ranking of the magnetic orders. An order of the 5f electrons can distort a crystal far more here than it really does: in our tests it strained a cubic one by 3.5%.", "r²SCAN puts the filled 5f levels of plutonium too high and the empty ones too low, so the real gap may be much wider than r²SCAN's, as it was by 1.5 to 2 eV in our tests of three dioxides.", "The ground state's two gaps alone don't show whether spin–orbit coupling has inverted the bands.", "r²SCAN can choose the wrong magnetic order, or give one to a crystal that really has none."], "caution": "The crystal's structure or ground state is in some doubt; see the notes after the results.", "values": {"band_gap_eV": 2.13, "gap_type": null, "least_direct_gap_eV": null, "band_gap_with_spin_orbit_eV": null}, "structure": {"cell": {"a": 8.734, "c": 8.726}, "sites": [["K", "8f", 0.25, 0.25, 0.25], ["Ac", "2a", 0, 0, 0], ["Pu", "2b", 0, 0, 0.5], ["Pu", "4c", 0, 0.5, 0], ["O", "4d", 0, 0.5, 0.25], ["O", "4e", 0, 0, 0.2741], ["O", "8i", 0.2768, 0, 0], ["O", "8j", 0.2676, 0.5, 0]], "relaxed_in": "r²SCAN", "starting_structure": "a calculated one from the Alexandria database"}, "ground_state": {"method": "r²SCAN", "program": "dft", "energy_above_hull_meV_per_atom": 45, "band_gap_eV": 0.62, "band_gap_with_spin_orbit_eV": 0.22, "magnetic_order": "ferrimagnetic"}, "notes_on_the_results": {"notes": ["The remaining notes are on the crystal's structure and ground state.", "The crystal's relaxation began in space group Im-3m with 20 atoms in the primitive cell, and didn't keep that symmetry.", "The ground state's moments on plutonium are the spins alone, without the orbital moments that spin–orbit coupling brings. The real moments on plutonium, and their order, may be quite different, or they may vanish."]}, "run_times": {"this_property": ["HSE06 single point with band energies, 2 runs (20 atoms, 3×3×3 k-mesh, bands at 4 k-points, spin-polarised): 2.4 to 3.2 min each on 32 vCPUs (AMD EPYC).", "PBEsol+U single point, 2 runs (20 atoms, 2×2×2 k-mesh, spin-polarised): 10 to 11 s each on 4 vCPUs (AMD EPYC).", "PBEsol+U search for the lowest filling of the orbitals (20 atoms, 2×2×2 k-mesh, spin-polarised, light settings): 58 s on 4 vCPUs (AMD EPYC).", "Together these used 3.1 vCPU-hours."]}}